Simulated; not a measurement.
{"formula": "HfIrGe", "space_group": "P-62m", "property": "optical response and colour of a metal", "method": {"name": "r²SCAN", "program": "dft", "known_error": "In our tests on 21 metals, its reflectance near 633 nm missed the measured one by 4 percentage points in the median, but by 19 to 28 in copper, TiN and AuAl₂, and in an earlier test by 38 in VN."}, "notes": ["The spectrum is that of independent particles, without local fields or spin–orbit coupling. The free electrons' damping isn't calculated, but taken as 0.1 eV. The transitions between bands are smeared by 0.1 eV, and their lifetimes, which would smooth peaks and dips, are left out.", "A reflectance is a flat surface's at normal incidence, and the colour is that of its mirror reflection in daylight. They and ε are means over polarisations. The film is free-standing and has that mean ε, and the sunlight is AM1.5G. The sphere is far smaller than the wavelength, and a value for a range is a mean over photon energy.", "The lowest plasmon is taken as the first energy at which ε₁ rises through zero with an ε₂ under 2, or under 5 if that zero is sharp. The strongest peak of energy loss can lie far higher. Over 8 eV ε₁ often grazes zero, so the plasmon can be many eV wide, and another zero could have counted. Its energy hasn't been tested against measurement."], "caution": "The crystal's structure or ground state is in some doubt; see the notes after the results.", "values": {"unscreened_plasma_energy_of_free_electrons_eV": 2.65, "least_unscreened_plasma_energy_over_polarisations_eV": 2.07, "polarisation_of_plasmon_and_onset": "along c", "lowest_plasmon_eV": 21.32, "interband_onset_eV": null, "reflectance_percent": {"450 nm": 46, "550 nm": 47, "633 nm": 49, "650 nm": 49}, "permittivity_at_633_nm": {"ε1": 12, "ε2": 19}, "interband_ε2": {"0.5 eV": 19, "0.75 eV": 31, "1 eV": 24, "1.25 eV": 21, "1.5 eV": 18, "2 eV": 19, "3 eV": 18, "5 eV": 11}, "colour_CIELAB": {"L*": 75, "a*": 1, "b*": 2, "C*": 2}, "sunlight_absorbed_by_an_opaque_piece_percent": 51, "daylight_through_a_10_nm_film_percent": 24, "width_of_hyperbolic_range_eV": 0.0, "absorption_of_a_small_sphere_in_water_um2_per_um3": {"400 to 700 nm": 10, "700 to 1350 nm": 4.3}, "mean_interband_ε2_from_800_to_2500_nm": 23}, "structure": {"cell": {"a": 6.522, "c": 3.998}, "sites": [["Hf", "3f", 0.4264, 0, 0], ["Ir", "3g", 0.7528, 0, 0.5], ["Ge", "1a", 0, 0, 0], ["Ge", "2d", "1/3", "2/3", 0.5]], "relaxed_in": "r²SCAN", "starting_structure": "a calculated one from the Alexandria database"}, "ground_state": {"method": "r²SCAN", "program": "dft", "energy_above_hull_meV_per_atom": 9, "magnetic_order": "none"}, "notes_on_the_results": {"notes": ["The free electrons' plasma energy is 2.65 eV (2.1 across c and 3.5 along c). The plasmon is given for light polarised along c, where the crystal conducts best. That polarisation's ε₁ first rises through zero at 0.53 eV, but with an ε₂ of 26 that is too damped to count as a plasmon. The lowest zero that is sharp, or has little loss, is the plasmon at 21.32 eV.", "Up to 8 eV, the mean ε₂ of the transitions between bands has a local peak of 32 at 0.8 eV. For light polarised along c, the ε₂ of the transitions between bands is already over 1 at 0.3 eV, the lowest energy that is looked at, so no onset is given. A clear window, in which it stays under 1 just above the plasmon, is looked for only where the plasmon lies under 5 eV.", "At 633 nm, depending on the polarisation, it reflects 48% across c and 51% along c, a contrast of 3 points.", "The absorption of a small sphere of it in water has no strong, clear peak between 0.5 and 5 eV, but rises to 43 μm² per μm³ by 5 eV. The sphere's plasmon needs ε₁ near −3.5 and a small ε₂.", "From 4.67 eV to 5.07 eV, ε₁ is negative for one polarisation and positive for another, and that is the widest of several such stretches. But to count as hyperbolic it has to be larger in size than ε₂ in both, and no such range is 0.05 eV wide. Within that stretch it comes nearest at 5.00 eV, where ε is −0.53 + 11i across c and 2.5 + 12i along c.", "The remaining notes are on the crystal's structure and ground state.", "The crystal lies 9 meV per atom above another structure of this formula, one from the Materials Project in space group Pnma."]}, "run_times": {"this_property": ["r²SCAN single point with independent-particle optics (9 atoms, 539 k-points, 161 bands, k·p interpolation between the k-points): 3.9 min on 4 vCPUs (Intel Xeon)."]}}